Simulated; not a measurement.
{"formula": "K4AgPu3Se8", "space_group": "R-3m", "property": "relaxed structure and formation energy", "method": {"name": "r²SCAN+rVV10", "program": "dft", "known_error": "On compounds of Pa to Cm in our tests, with or without rVV10, it missed over 50 measured formation enthalpies by 0.07 to 0.08 eV per atom and 147 volumes by 2.2% on average."}, "notes": ["A learned potential took the relaxation's first steps, and DFT finished it. No distortion of lower symmetry was looked for, except any that an order of spins or orbitals brings, so the crystal may be unstable against one.", "The values with spin–orbit coupling rest on a further run, with no atom moved and the spins started along c. All the others leave it out. With Pa to Cm we haven't tested the coupling's effect on the formation energy against measurement, and it can differ much between functionals and between programs.", "The hull is built from a list of measured and predicted phases of these elements, in the same method. Most of those were relaxed by a learned potential and then loosely by DFT, which in a few left the potential's cell as it was.", "In our tests the cohesive energies of 22 transition metals missed by 0.4 eV per atom on average, and a compound carries its elements' errors in proportion.", "In our tests the cohesive energies of Th to Cm missed by up to 1 eV per atom.", "The density takes Pu's mass number as 244.", "A label such as K1 counts that element's sites, in the structure's order.", "The formation energy is relative to bcc K, fcc Ag, distorted δ-Pu (not its usual form, antiferromagnetic in r²SCAN+rVV10, unlike the real metal) and trigonal Se.", "Our list of phases has no other structure of this formula, so none was compared.", "A partly filled 5f shell has several states in r²SCAN, and a calculation can end in one that is up to 0.1 eV per atom above the lowest, with another gap and another ranking of the magnetic orders.", "The moments on plutonium are the spins alone, without the orbital moment, which opposes the spin and is usually as large or larger. The real moments on plutonium, and their order, may be quite different, or they may vanish. With five 5f electrons plutonium's real moment is about 1 μB at most, and with six it is zero, so a larger spin here doesn't mean a larger real moment.", "Plutonium has no stable isotope, so this crystal is radioactive.", "r²SCAN+rVV10 can give a metal moments that are too large, or that the real one lacks, and can choose the wrong order."], "caution": "Some of these results are doubtful; see the notes after them.", "values": {"formation_energy_eV_per_atom": -1.505, "energy_above_hull_meV_per_atom": 45, "cohesive_energy_eV_per_atom": 3.98, "band_gap_eV": 0.0, "states_at_fermi_level_per_eV_per_atom": 0.67, "unenhanced_sommerfeld_coefficient_mJ_per_K2_per_mol_of_atoms": 1.57, "density_g_per_cm3": 5.87, "volume_Å3_per_atom": 28.78, "magnetic_order": "ferromagnetic", "kind_of_order_is_decided_in_this_method": false, "net_moment_μB_per_formula_unit": 13.0, "formation_energy_with_spin_orbit_eV_per_atom": -1.511, "band_gap_with_spin_orbit_eV": 0.0, "states_at_fermi_level_with_spin_orbit_per_eV_per_atom": 0.74, "dimensions_of_bonding": 3, "is_polar": false, "nearest_neighbours_Å": {"Pu–Se": 2.86, "Ag–Se": 2.91, "K–Se": 3.25}, "neighbours": {"K1": "6 Se at 3.26 Å [KSe₆ octahedron, angles 79 to 101°]", "K2": "6 Se (2 at 3.25 and 4 at 3.31 Å) [KSe₆ octahedron, angles 80 to 100°]", "Ag": "6 Se at 2.91 Å [AgSe₆ octahedron, angles 85 to 95°]", "Pu": "6 Se (4 at 2.86 and 2 at 2.91 Å) [PuSe₆ octahedron, angles 86 to 94°]", "Se1": "3 Pu at 2.91 Å and 3 K at 3.25 Å", "Se2": "2 Pu at 2.86 Å, 1 Ag at 2.91 Å and 3 K (1 at 3.26 and 2 at 3.31 Å)"}, "lowest_mixture_of_other_formulas": [{"formula": "KPuSe2", "space_group": "R-3m", "share_of_atoms": 0.589, "formation_energy_eV_per_atom": -1.837, "structure_is_from": "Alexandria"}, {"formula": "K2Ag2PuSe4", "space_group": "C2/m", "share_of_atoms": 0.281, "formation_energy_eV_per_atom": -1.16, "structure_is_from": "Alexandria"}, {"formula": "K2Se3", "space_group": "Cmc2_1", "share_of_atoms": 0.089, "formation_energy_eV_per_atom": -0.957, "structure_is_from": "the Materials Project"}, {"formula": "KPu2Se6", "space_group": "Immm", "share_of_atoms": 0.04, "formation_energy_eV_per_atom": -1.406, "structure_is_by_analogy": true}], "energy_above_that_mixture_meV_per_atom": 45}, "structure": {"cell": {"a": 8.417, "c": 22.518}, "sites": [["K", "3a", 0, 0, 0], ["K", "9e", 0.5, 0, 0], ["Ag", "3b", 0, 0, 0.5], ["Pu", "9d", 0.5, 0, 0.5], ["Se", "6c", 0, 0, 0.2378], ["Se", "18h", 0.1638, 0.8362, 0.0986]], "relaxed_in": "r²SCAN+rVV10", "before_relaxation": {"source": "a calculated one from the Alexandria database", "space_group": "R-3m", "cell": {"a": 8.469, "c": 22.831}, "sites": [["K", "3a", 0, 0, 0], ["K", "9e", 0.5, 0, 0], ["Ag", "3b", 0, 0, 0.5], ["Pu", "9d", 0.5, 0, 0.5], ["Se", "6c", 0, 0, 0.2351], ["Se", "18h", 0.1619, 0.8381, 0.0995]]}}, "notes_on_the_results": {"notes": ["The states at the Fermi level are averaged over about 0.1 eV. Its bands overlap so little that this average may be what gives it most of them, so they and the Sommerfeld coefficient are only rough.", "Another state ties with parallel spins, which are shown by convention.", "Through its 6 Se, Ag shares edges with 6 Pu. Through its 6 Se, Pu shares edges with 2 Ag and 4 Pu. That count leaves out K.", "The magnetic order is undecided, since the lowest states are too close to rank with confidence.", "Any gap is under 0.05 eV, as the valence and conduction bands touch or nearly do. They are at most 0.04 eV apart. r²SCAN puts the filled 5f levels of plutonium too high and the empty ones too low, which can close a gap, and then makes its magnetic order unreliable."]}, "run_times": {"relaxation_and_ground_state": ["The learned potential PET-OMat, first guess at the structure, which DFT may not use (16 atoms): 9 s on 4 vCPUs (Intel Xeon).", "r²SCAN+rVV10 single point (16 atoms, 25 k-points, spin-polarised): 6.9 min on 4 vCPUs (AMD EPYC).", "r²SCAN+rVV10 single point, 6 runs (spin-polarised): from 33 s (16 atoms, 98 k-points, light settings) to 16 min (16 atoms, 8×8×8 k-mesh) on 16 vCPUs, summing to 34 min.", "r²SCAN+rVV10 single point, 5 runs (spin-polarised): from 6.4 min (16 atoms, 448 k-points) to 40 min (32 atoms, 256 k-points) on 32 vCPUs (Intel Xeon), summing to 2.3 h.", "r²SCAN+rVV10 relaxation, with its SCF unconverged (16 atoms, 108 k-points, spin-polarised): 4.8 min on 16 vCPUs (Intel Xeon).", "r²SCAN+rVV10 relaxation, 3 runs (spin-polarised): from 11 min (16 atoms, 108 k-points, 5 steps) to 28 min (16 atoms, 108 k-points, 6 steps) on 16 vCPUs (Intel Xeon), summing to 54 min.", "r²SCAN+rVV10 relaxation (32 atoms, 49 k-points, spin-polarised, 2 steps): 18 min on 32 vCPUs (Intel Xeon).", "r²SCAN+rVV10 single point with band energies, 2 runs (16 atoms, 8×8×8 k-mesh, spin-polarised): 9.8 min (bands at 28 k-points) and 9.8 min (bands at 66 k-points) on 32 vCPUs (Intel Xeon).", "r²SCAN+rVV10 single point with density of states (16 atoms, 50 k-points, 400-point k-mesh for the density of states, spin-polarised): 5.4 min on 16 vCPUs (Intel Xeon).", "r²SCAN+rVV10+SOC single point with density of states (16 atoms, 50 k-points, 400-point k-mesh for the density of states): 16 min on 16 vCPUs (Intel Xeon).", "Together these used 123 vCPU-hours."]}}